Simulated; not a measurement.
{"formula": "Zr3TiN4", "space_group": "Pm-3m", "property": "band gap", "method": {"name": "HSE06, without phonons or spin–orbit coupling", "program": "dft", "known_error": "In our tests HSE06 left no gap in two magnets that are measured to have one of about 1 eV or more."}, "notes": ["The calculation keeps the crystal's symmetry, so it could miss a gap that needs orbitals or charges to order, or atoms to pair."], "caution": "The crystal's structure or ground state is in some doubt; see the notes after the results.", "values": {"band_gap_eV": 0.0, "sizes_of_the_largest_moments_within_atomic_spheres_μB": {"Ti": 0.67}}, "structure": {"cell": {"a": 4.517}, "sites": [["Zr", "3c", 0, 0.5, 0.5], ["Ti", "1a", 0, 0, 0], ["N", "1b", 0.5, 0.5, 0.5], ["N", "3d", 0.5, 0, 0]], "relaxed_in": "r²SCAN", "starting_structure": "an ordered model of a disordered alloy, made by putting other elements into a structure from the Materials Project or the Crystallography Open Database and relaxing it with the learned potential PET-OMat"}, "ground_state": {"method": "r²SCAN", "program": "dft", "energy_above_hull_meV_per_atom": 63, "band_gap_eV": 0.0, "magnetic_order": "antiferromagnetic", "kind_of_order_is_decided_in_this_method": false}, "notes_on_the_results": {"notes": ["The remaining notes are on the crystal's structure and ground state.", "The magnetic order is undecided, since the lowest states are too close to rank with confidence. Only some starts reach its moments, and DFT often gives such a metal moments that the real one lacks, so this one's may not be real."]}, "run_times": {"this_property": ["HSE06 single point with band energies, 2 runs (16 atoms, 108 k-points, bands at 8 k-points, spin-polarised): 6.0 to 11 min each on 16 vCPUs (AMD EPYC).", "PBEsol+U single point (16 atoms, 16 k-points, spin-polarised): 7 s on 4 vCPUs (AMD EPYC).", "PBEsol+U search for the lowest filling of the orbitals (16 atoms, 16 k-points, spin-polarised, light settings): 34 s on 4 vCPUs (AMD EPYC).", "PBEsol+U single point (16 atoms, 16 k-points, spin-polarised): 6 s on 4 vCPUs (AMD EPYC).", "Together these used 4.5 vCPU-hours."]}}